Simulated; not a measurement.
{"material": "HfGa₃ on AlGaN₂(0001)", "family": "contacts to nitride semiconductors", "design": {"semiconductor": "AlGaN2", "face": "(0001)", "contact": "HfGa3"}, "name": "HfGa₃ on AlGaN₂(0001)", "semiconductor": "AlGaN2", "semiconductor_face": "(0001)", "contact": "HfGa3", "contact_structure": "relaxed from COD 1522705", "contact_space_group": "I4/mmm", "spin": "none, so any magnetic order is left out", "terminating_element": null, "segregated_element": null, "method": "Periodic cells of alternating semiconductor and contact, each with two interfaces and its own orientation of the contact, which takes the strain. The learned potential PET-MAD chose each cell's endings and arrangement. Our DFT code then relaxed all but the semiconductor's middle in r²SCAN (PAW, 480 eV). A barrier joins r²SCAN's Fermi level to the bulk's HSE06 band edges through the electrostatic potential in that middle, with spin–orbit coupling in the valence edge. It is the named face's, and the interface energy is the mean of that face's and the opposite one's. The interface energy is against the bulk semiconductor and the strained contact, whose strain energy is the learned potential's, at the chemical potentials given, which are in the middle of any range that is left free, and against the pure element for any added atoms. That with no reservoir has each cell at the potentials that favour it least, of those that the two crystals allow with the difference between the two mixed elements held as given. A relaxation has settled once its forces are under 0.12 eV/Å and the next step promises under 0.03 eV, or once they are under 0.35 eV/Å and two steps have gained under 0.03 eV.", "check_against_measurements": {"summary": "This method failed its comparison with measurements on such contacts. Against published electron barriers of 13 contacts on GaN and AlN, it was 1.16 eV off (root mean square), though studies of n-type and p-type layers differ by more than that among themselves. Within one study, the difference between two contacts was 1.00 eV off, which is worse than the 0.42 eV of predicting none. AlGaN₂, BN, most compounds and interface energies are unchecked. That comparison came before the search was made to favour stoichiometric faces, and a rerun of most of its cases was still worse than predicting none. The calculated gaps of GaN and AlN are 3.15 and 5.61 eV, against a measured 3.43 (Liu et al., MRS Proceedings) and 6.02 (Physical Review B 82, 075208, 2010). So these values are this method's, and aren't known to be a real contact's.", "properties": {}}, "notes": ["across this face the ordered alloy is a stack of pure planes, and each face is tried with only three of its four endings, so which parent compound's layer the contact meets, and a surplus of up to a plane, needn't be a preference", "on this polar face the barrier is rough, as the potential's slope in the semiconductor's middle is followed in a straight line to the face", "every interface is clean and at 0 K; the search lets the outer 3 to 4 Å of each crystal mix, which for a reactive metal can take up most or all of the contact, as that may be only 11 Å thick", "the search is short and can miss the lowest arrangement, and the barriers have no image lowering or band bending", "the k-mesh is shifted to leave out the zone's centre, so states at a band's very edge aren't sampled; a negative barrier means that the Fermi level lies in the band, and its size is rough", "VASP supplied the band edges' small steps from the k-mesh to the true extrema, and the spin–orbit shift", "the two mixed elements' chemical potentials differ as the energies of formation of AlN and GaN do, or as nearly as the contact allows", "in choosing the cells, any more or less N than a stoichiometric face has was priced at whichever end of the semiconductor's range of chemical potentials favours it least", "AlGaN₂ is an ordered crystal, which stands for the alloy with equal parts", "the search could add or remove outer atoms, so the element that meets the contact needn't be the one that usually ends this face"], "caution": "Some of these results are doubtful; see the notes after them.", "electron_barrier_eV": 1.16, "hole_barrier_eV": 3.03, "hse06_band_gap_eV": 4.18, "interface_energy_J_per_m2": 1.05, "interface_energy_with_no_reservoir_J_per_m2": 1.48, "values_are": "means over the cells", "cells_without_a_result": 0, "barrier_standard_error_eV": 0.27, "barrier_standard_error_is": "from the 0.27 eV by which such a contact's cells usually scatter", "chemical_potentials_against_the_elements_eV": {"Al": -2.23, "Ga": -0.28, "N": -1.02, "Hf": -0.82}, "cells": [{"contact_face": "(110)", "contact_strains_percent": [4.6, -0.1], "area_angstrom2": 25.7, "formula": "Al12Ga28Hf6N27", "electron_barrier_eV": 1.16, "hole_barrier_eV": 3.03, "interface_energy_J_per_m2": 1.05, "rough_electron_barrier_at_the_opposite_face_eV": 0.91, "k_mesh": [6, 6, 1], "largest_force_eV_per_angstrom": 0.035, "relaxation_settled": true, "thickest_mixed_layer_angstrom": 2.1, "contact_atoms": 19, "contact_atoms_over_3.6_angstrom_from_the_semiconductors": 11, "structure_from_the_learned_potential": {"lattice_angstrom": [[0.0, 5.448, 0.0], [-4.718, -2.724, 0.0], [-3.18, -3.603, 36.97]], "species": ["Ga", "Hf", "Ga", "Ga", "Hf", "N", "N", "N", "Ga", "Ga", "Ga", "N", "N", "N", "Al", "Al", "Al", "N", "N", "N", "Ga", "Ga", "Ga", "N", "N", "N", "Al", "Al", "Al", "N", "N", "N", "Ga", "Ga", "Ga", "N", "N", "N", "Al", "Al", "Al", "N", "N", "N", "Ga", "Ga", "Ga", "Al", "N", "N", "N", "Al", "Al", "Ga", "N", "N", "N", "Ga", "Hf", "Ga", "Ga", "Hf", "Ga", "Ga", "Ga", "Hf", "Ga", "Ga", "Ga", "Hf", "Ga", "Ga", "Ga"], "cartesian_positions_angstrom": [[-3.178, 3.481, -14.666], [-0.873, 4.93, -14.713], [-3.22, 0.815, -13.514], [-0.852, 2.203, -13.51], [-3.172, -1.826, -11.877], [-4.634, -2.675, -10.584], [-1.662, 2.777, -10.584], [-3.143, -0.103, -10.58], [-3.147, 1.702, -9.838], [-0.1, 1.873, -9.838], [-1.475, -0.852, -9.839], [-3.146, 1.796, -7.91], [-0.016, 1.826, -7.911], [-1.554, 4.548, -7.911], [-1.581, 2.727, -7.303], [-3.144, -0.009, -7.304], [-4.711, 2.729, -7.303], [-3.147, -0.003, -5.438], [0.002, 0.002, -5.437], [-1.576, 2.726, -5.438], [-4.72, -0.906, -4.746], [-1.573, 4.542, -4.746], [-3.146, 1.816, -4.746], [-4.718, -0.908, -2.798], [-1.573, 4.54, -2.798], [-3.145, 1.816, -2.798], [-3.145, 0.0, -2.226], [0.0, 0.0, -2.226], [-1.573, 2.724, -2.226], [-3.145, 0.0, -0.334], [0.0, 0.0, -0.334], [-1.573, 2.724, -0.334], [-4.718, -0.908, 0.334], [-1.573, 4.54, 0.334], [-3.145, 1.816, 0.334], [-4.718, -0.908, 2.3], [-1.573, 4.54, 2.3], [-3.145, 1.816, 2.3], [-3.145, 0.0, 2.872], [0.0, 0.0, 2.872], [-1.573, 2.724, 2.872], [-3.148, -0.002, 4.778], [-0.004, 0.002, 4.778], [-1.572, 2.726, 4.772], [-4.723, -0.906, 5.422], [-1.574, 4.538, 5.42], [-3.143, 1.82, 5.41], [0.008, -0.008, 7.931], [-3.137, 1.822, 7.383], [-0.007, 1.818, 7.415], [-1.573, 4.534, 7.412], [-3.147, 0.013, 7.928], [-1.579, 2.723, 7.964], [-1.579, 4.589, 10.565], [-3.156, 0.039, 9.829], [-1.572, 2.729, 9.932], [0.026, -0.026, 9.835], [-4.682, -0.931, 10.557], [-3.146, 1.816, 10.899], [-1.722, -0.075, 12.954], [-4.1, -1.402, 12.952], [-1.742, 2.659, 14.131], [-4.094, 1.305, 13.799], [-4.066, -1.417, 15.522], [-1.712, -0.068, 15.523], [-4.049, 1.32, 16.773], [-1.663, 2.642, 16.806], [-1.694, -0.055, 18.185], [-4.052, -1.42, 18.186], [-1.692, 2.68, 19.513], [-4.031, 1.289, 19.528], [-4.054, -1.415, 20.819], [-1.694, -0.063, 20.819]]}, "structure_relaxed_in_r2scan": {"lattice_angstrom": [[0.0, 5.448, 0.0], [-4.718, -2.724, 0.0], [-3.147, -3.602, 36.937]], "species": ["Ga", "Hf", "Ga", "Ga", "Hf", "N", "N", "N", "Ga", "Ga", "Ga", "N", "N", "N", "Al", "Al", "Al", "N", "N", "N", "Ga", "Ga", "Ga", "N", "N", "N", "Al", "Al", "Al", "N", "N", "N", "Ga", "Ga", "Ga", "N", "N", "N", "Al", "Al", "Al", "N", "N", "N", "Ga", "Ga", "Ga", "Al", "N", "N", "N", "Al", "Al", "Ga", "N", "N", "N", "Ga", "Hf", "Ga", "Ga", "Hf", "Ga", "Ga", "Ga", "Hf", "Ga", "Ga", "Ga", "Hf", "Ga", "Ga", "Ga"], "cartesian_positions_angstrom": [[-3.215, 3.52, -14.698], [-0.882, 4.916, -14.617], [-3.217, 0.841, -13.431], [-0.84, 2.193, -13.449], [-3.174, -1.842, -11.951], [-4.634, -2.674, -10.548], [-1.66, 2.781, -10.526], [-3.141, -0.107, -10.521], [-3.145, 1.712, -9.849], [-0.088, 1.867, -9.847], [-1.483, -0.856, -9.846], [-3.146, 1.798, -7.888], [-0.016, 1.823, -7.886], [-1.553, 4.551, -7.882], [-1.58, 2.729, -7.317], [-3.144, -0.01, -7.318], [-4.709, 2.728, -7.312], [-3.144, -0.004, -5.424], [0.004, 0.003, -5.42], [-1.576, 2.725, -5.423], [-4.719, -0.906, -4.758], [-1.571, 4.54, -4.759], [-3.145, 1.814, -4.758], [-4.718, -0.908, -2.798], [-1.573, 4.54, -2.798], [-3.145, 1.816, -2.798], [-3.145, 0.0, -2.226], [0.0, 0.0, -2.226], [-1.573, 2.724, -2.226], [-3.145, 0.0, -0.334], [0.0, 0.0, -0.334], [-1.573, 2.724, -0.334], [-4.718, -0.908, 0.334], [-1.573, 4.54, 0.334], [-3.145, 1.816, 0.334], [-4.718, -0.908, 2.3], [-1.573, 4.54, 2.3], [-3.145, 1.816, 2.3], [-3.145, 0.0, 2.872], [0.0, 0.0, 2.872], [-1.573, 2.724, 2.872], [-3.15, -0.002, 4.767], [-0.005, -0.001, 4.767], [-1.572, 2.726, 4.76], [-4.725, -0.908, 5.432], [-1.577, 4.536, 5.432], [-3.143, 1.819, 5.422], [0.003, -0.009, 7.953], [-3.14, 1.821, 7.374], [-0.012, 1.816, 7.398], [-1.58, 4.534, 7.399], [-3.155, 0.01, 7.951], [-1.58, 2.723, 7.989], [-1.585, 4.601, 10.627], [-3.168, 0.041, 9.824], [-1.579, 2.724, 9.92], [0.026, -0.034, 9.827], [-4.677, -0.945, 10.625], [-3.133, 1.821, 10.891], [-1.677, -0.055, 12.967], [-4.041, -1.418, 12.974], [-1.703, 2.653, 14.113], [-4.06, 1.297, 13.87], [-4.031, -1.409, 15.565], [-1.671, -0.061, 15.565], [-4.009, 1.323, 16.794], [-1.64, 2.67, 16.801], [-1.667, -0.053, 18.237], [-4.024, -1.416, 18.234], [-1.656, 2.679, 19.508], [-4.011, 1.308, 19.56], [-4.027, -1.414, 20.873], [-1.664, -0.061, 20.879]]}}], "notes_on_the_results": {"notes": ["in its cell the two crystals have mixed, so the interface isn't abrupt: the barrier there is that of the mixed layer found, and not of the contact's own crystal and face, and the interface energy includes the heat of that reaction, as far as this thin cell and short search let it go", "the search could add or remove atoms at the chemical potentials given, as if from a reservoir, and the interface energy includes what that gained; had the two crystals been their only source, with pure elements left over or the alloy's proportions shifted, the same cells would give 1.48 J/m², or less if those elements reacted in turn"]}, "run_times": ["structure search with the learned potential PET-MAD, 2 runs (73 to 119 atoms): 317 to 663 s each on 16 vCPUs (AMD EPYC).", "r²SCAN relaxation in our DFT code (73 atoms): 165 s on 16 vCPUs (AMD EPYC).", "r²SCAN single point in our DFT code (73 atoms): 190 s on 16 vCPUs (AMD EPYC)."]}